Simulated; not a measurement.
{"formula": "Ba3Rh3In2", "space_group": "Pnma", "property": "relaxed structure and formation energy", "method": {"name": "r²SCAN", "program": "dft", "known_error": "On alloys and other crystals with few anions or none in our tests, it missed measured formation enthalpies by 0.05 eV per atom and volumes by 1.5% on average. Its competing phases and elements may have used any of our builds. Put on one zero, their energies agreed within 0.13 meV per atom in nine of ten, but about one magnetic run in fifty ended in another state."}, "notes": ["A learned potential took the relaxation's first steps, and DFT finished it. No distortion of lower symmetry was looked for, except any that an order of spins or orbitals brings, so the crystal may be unstable against one.", "The hull is built from a list of measured and predicted phases of these elements, in the same method. Most of those were relaxed by a learned potential and then loosely by DFT, which in a few left the potential's cell as it was.", "In our tests the cohesive energies of 22 transition metals missed by 0.4 eV per atom on average, and a compound carries its elements' errors in proportion.", "The states at the Fermi level are averaged over about 0.1 eV.", "A label such as Ba1 counts that element's sites, in the structure's order.", "The formation energy is relative to bcc Ba, fcc Rh and tetragonal In.", "Our list of phases has no other structure of this formula, so none was compared."], "values": {"formation_energy_eV_per_atom": -0.424, "energy_above_hull_meV_per_atom": 28, "cohesive_energy_eV_per_atom": 3.83, "band_gap_eV": 0.0, "states_at_fermi_level_per_eV_per_atom": 0.67, "unenhanced_sommerfeld_coefficient_mJ_per_K2_per_mol_of_atoms": 1.58, "density_g_per_cm3": 6.88, "volume_Å3_per_atom": 28.69, "magnetic_order": "none", "dimensions_of_bonding": 3, "is_polar": false, "nearest_neighbours_Å": {"Rh–In": 2.63, "Ba–Rh": 3.02}, "neighbours": {"Ba1": "4 Rh (2 at 3.08, 1 at 3.14 and 1 at 3.21 Å) and 4 In at 3.56 Å", "Ba2": "5 Rh (1 at 3.02 and 4 at 3.45 to 3.63 Å) and 5 In at 3.56 to 3.94 Å", "Rh1": "2 In at 2.77 Å (128° apart) and 6 Ba at 3.14 to 3.50 Å", "Rh2": "3 In (1 at 2.63, 1 at 2.69 and 1 at 2.70 Å), 1 Rh at 2.72 Å and 4 Ba at 3.02 to 3.63 Å", "In": "4 Rh at 2.63 to 2.77 Å and 7 Ba at 3.56 to 3.94 Å"}, "lowest_mixture_of_other_formulas": [{"formula": "Ba2Rh2In", "space_group": "C2/c", "share_of_atoms": 0.625, "formation_energy_eV_per_atom": -0.418, "structure_is_from": "OQMD"}, {"formula": "BaRhIn", "space_group": "P2_1/c", "share_of_atoms": 0.375, "formation_energy_eV_per_atom": -0.508, "structure_is_from": "Alexandria"}], "energy_above_that_mixture_meV_per_atom": 28}, "structure": {"cell": {"a": 8.742, "b": 15.264, "c": 6.879}, "sites": [["Ba", "4c", 0.0967, 0.25, 0.1142], ["Ba", "8d", 0.0437, 0.6101, 0.3473], ["Rh", "4c", 0.2567, 0.25, 0.5334], ["Rh", "8d", 0.1063, 0.0484, 0.0957], ["In", "8d", 0.1938, 0.5864, 0.8695]], "relaxed_in": "r²SCAN", "before_relaxation": {"source": "a calculated one from the Alexandria database", "space_group": "Pnma", "cell": {"a": 8.702, "b": 15.564, "c": 6.94}, "sites": [["Ba", "4c", 0.0998, 0.25, 0.1141], ["Ba", "8d", 0.0436, 0.6103, 0.347], ["Rh", "4c", 0.2561, 0.25, 0.5396], ["Rh", "8d", 0.1119, 0.0494, 0.0865], ["In", "8d", 0.1919, 0.5882, 0.8678]]}}, "notes_on_the_results": {"notes": ["No lower state came from starting with parallel or opposed spins."]}, "run_times": {"relaxation_and_ground_state": ["The learned potential PET-MAD, first guess at the structure, which DFT may not use (32 atoms): 15 s on 4 vCPUs (AMD EPYC).", "r²SCAN single point, 12 runs: from 12 s (32 atoms, 40 k-points, light settings) to 74 s (32 atoms, 40 k-points, spin-polarised, light settings) on 16 vCPUs (Intel Xeon), summing to 8.6 min.", "r²SCAN relaxation (32 atoms, 48 k-points, 5 steps): 45 s on 16 vCPUs (Intel Xeon).", "r²SCAN single point with band energies (32 atoms, 48 k-points, bands at 86 k-points): 41 s on 16 vCPUs (AMD EPYC).", "Together these used 2.7 vCPU-hours."]}}